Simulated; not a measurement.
{"formula": "BaGe3", "space_group": "I4/mmm", "property": "relaxed structure and formation energy", "method": {"name": "r²SCAN", "program": "dft", "known_error": "On alloys and other crystals with few anions or none in our tests, it missed measured formation enthalpies by 0.05 eV per atom and volumes by 1.5% on average. Its competing phases and elements may have used one too. Put on one zero, their energies agreed within 0.13 meV per atom in nine of ten, but about one magnetic run in fifty ended in another state."}, "notes": ["A learned potential took the relaxation's first steps, and DFT finished it. No distortion of lower symmetry was looked for, except any that an order of spins or orbitals brings, so the crystal may be unstable against one.", "The hull is built from a list of measured and predicted phases of these elements, in the same method. Most of those were relaxed by a learned potential and then loosely by DFT, which in a few left the potential's cell as it was.", "The states at the Fermi level are averaged over about 0.1 eV.", "A label such as Ba1 counts that element's sites, in the structure's order.", "The formation energy is relative to bcc Ba and diamond Ge.", "A real form can lie above another if it is made at high pressure or temperature. DFT can also misrank two forms, as r²SCAN puts rutile above anatase, and hcp Co above bcc."], "values": {"formation_energy_eV_per_atom": -0.331, "energy_above_hull_meV_per_atom": 142, "cohesive_energy_eV_per_atom": 3.75, "band_gap_eV": 0.0, "states_at_fermi_level_per_eV_per_atom": 0.39, "unenhanced_sommerfeld_coefficient_mJ_per_K2_per_mol_of_atoms": 0.93, "density_g_per_cm3": 5.99, "volume_Å3_per_atom": 24.63, "magnetic_order": "none", "dimensions_of_bonding": 3, "is_polar": false, "nearest_neighbours_Å": {"Ge–Ge": 2.48, "Ba–Ge": 3.45}, "neighbours": {"Ba1": "12 Ge (4 at 3.45 and 8 at 3.48 Å) and 4 Ba at 4.03 Å", "Ba2": "12 Ge (4 at 3.50, 4 at 3.55 and 4 at 3.67 Å) and 4 Ba at 4.03 Å", "Ge1": "5 Ge (1 at 2.48 and 4 at 2.80 Å) and 4 Ba (2 at 3.45 and 2 at 3.50 Å)", "Ge2": "5 Ge (1 at 2.51, 2 at 2.80 and 2 at 2.83 Å) and 4 Ba (2 at 3.48, 1 at 3.55 and 1 at 3.67 Å)"}, "lowest_mixture_of_other_formulas": [{"formula": "BaGe2", "space_group": "Pnma", "share_of_atoms": 0.75, "formation_energy_eV_per_atom": -0.631, "structure_is_from": "the Materials Project"}, {"formula": "Ge", "share_of_atoms": 0.25}], "energy_above_that_mixture_meV_per_atom": 142}, "measured": ["The measured Debye temperature is 266 K, from the heat capacity, on a polycrystal (Castillo Rojas, thesis, 2016).", "The measured electron–phonon coupling is 0.74, by McMillan's formula from the critical temperature, from the heat capacity, on a polycrystal (Castillo Rojas, thesis, 2016).", "The measured Sommerfeld coefficient is 6.32 mJ/K² per mole of formula units, from the heat capacity, on a polycrystal (Castillo Rojas, thesis, 2016).", "Measured: Sommerfeld coefficient 1.58 mJ/(K² mol of atoms) (from the heat capacity, on a polycrystal)."], "structure": {"cell": {"a": 7.819, "c": 12.891}, "sites": [["Ba", "4d", 0, 0.5, 0.25], ["Ba", "4e", 0, 0, 0.1751], ["Ge", "8i", 0.3416, 0, 0], ["Ge", "16m", 0.181, 0.181, 0.4025]], "relaxed_in": "r²SCAN", "before_relaxation": {"source": "a calculated one from the Materials Project", "space_group": "I4/mmm", "cell": {"a": 7.925, "c": 12.932}, "sites": [["Ba", "4d", 0, 0.5, 0.25], ["Ba", "4e", 0, 0, 0.1738], ["Ge", "8i", 0.34, 0, 0], ["Ge", "16m", 0.1816, 0.1816, 0.402]]}}, "notes_on_the_results": {"notes": ["Another structure of this formula, one from the Materials Project in space group P6_3/mmc, lies 59 meV per atom below the crystal. That structure has a formation energy of −0.390 eV per atom and 26.1 Å³ per atom, and is listed with 8 atoms in its primitive cell. On its own mesh of k-points, that structure's gap is zero in r²SCAN. The Materials Project or the COD lists a sample in that space group.", "The relaxed crystal is itself among the listed phases, one from the Materials Project, and the Materials Project or the COD lists a sample in its space group.", "No moments survive from a start with parallel spins."]}, "run_times": {"relaxation_and_ground_state": ["r²SCAN single point, 4 runs (16 atoms): from 10 s (5×5×5 k-mesh, light settings) to 19 s (5×5×5 k-mesh, spin-polarised, light settings) on 4 vCPUs, summing to 61 s.", "r²SCAN relaxation (16 atoms, 5×5×5 k-mesh, 5 steps): 25 s on 4 vCPUs (AMD EPYC 9R45).", "r²SCAN relaxation (16 atoms, 245 k-points, 5 steps): 4 s on one H100 GPU.", "r²SCAN single point with band energies (16 atoms, 5×5×5 k-mesh, bands at 70 k-points): 45 s on 4 vCPUs (Intel Xeon Gold 6455B).", "Together these used 8.7 vCPU-minutes and 4 s of an H100."]}}